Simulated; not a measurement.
{"formula": "Hf2TaC3", "space_group": "Pnma", "property": "Bader charges", "method": {"name": "r²SCAN, with Bader's analysis of the density", "program": "our DFT code", "known_error": "In our tests on over 100 crystals, our DFT code's and VASP's mean charges of an element differed by 0.01 e in the median, and by about 0.3 e at most, in perchlorates, where our DFT code's match a calculation with all the electrons."}, "notes": ["A Bader charge is not an oxidation state: in a salt it's usually smaller, and in an alloy it also counts how the atoms share the space.", "Our own script averages the atoms' charges, and gives any maximum of the density on a bond between two like atoms of a non-metal or metalloid to those atoms.", "Electrons between the atoms, as in an electride, count as an atom's unless the density has a maximum there.", "The values leave out spin–orbit coupling."], "values": {"mean_charges_e": {"Hf": 2.05, "Ta": 2.03, "C": -2.05}, "mean_basin_volumes_Å3": {"Hf": 10.8, "Ta": 11.3, "C": 13.0}}, "structure": {"cell": {"a": 6.466, "b": 4.574, "c": 9.7}, "sites": [["Hf", "4c", 0.124, 0.25, 0.249], ["Hf", "4c", 0.1264, 0.25, 0.9169], ["Ta", "4c", 0.1247, 0.25, 0.5841], ["C", "4c", 0.37, 0.25, 0.4191], ["C", "4c", 0.3753, 0.25, 0.7502], ["C", "4c", 0.3791, 0.25, 0.081]], "relaxed_in": "r²SCAN", "starting_structure": "a calculated one from the Alexandria database"}, "ground_state": {"method": "r²SCAN", "program": "our DFT code", "energy_above_hull_meV_per_atom": 9, "magnetic_order": "none"}, "run_times": {"this_property": ["Our DFT code, r²SCAN single point with Bader charges (24 atoms, 320 k-points): 37 s on 16 vCPUs (AMD EPYC)."]}}